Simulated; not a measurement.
{"formula": "BiMnCr2O8", "space_group": "Cmmm", "property": "optical response and colour of a metal", "method": {"name": "r²SCAN+U (U = 1.7 eV on Mn and 1 eV on Cr)", "program": "dft", "known_error": "In our tests on 21 metals, its reflectance near 633 nm missed the measured one by 4 percentage points in the median, but by 19 to 28 in copper, TiN and AuAl₂, and in an earlier test by 38 in VN."}, "notes": ["The spectrum is that of independent particles, without local fields or spin–orbit coupling. The free electrons' damping isn't calculated, but taken as 0.1 eV. The transitions between bands are smeared by 0.1 eV, and their lifetimes, which would smooth peaks and dips, are left out.", "A reflectance is a flat surface's at normal incidence, and the colour is that of its mirror reflection in daylight. They and ε are means over polarisations. The film is free-standing and has that mean ε, and the sunlight is AM1.5G. The sphere is far smaller than the wavelength, and a value for a range is a mean over photon energy.", "These are the figures of the magnetic order that is given, and can change much with that order. The plasma energy and colour can be far off if the moments are false.", "The remaining notes are on the crystal's structure and ground state.", "r²SCAN+U can choose the wrong magnetic order, or give one to a crystal that really has none."], "caution": "Some of these results are doubtful; see the notes after them.", "values": {"unscreened_plasma_energy_of_free_electrons_eV": null, "polarisation_of_plasmon_and_onset": "none, as they are those of the mean ε", "lowest_plasmon_eV": null, "interband_onset_eV": null, "reflectance_percent": {"450 nm": 26, "550 nm": 23, "633 nm": 25, "650 nm": 25}, "permittivity_at_633_nm": {"ε1": 8.0, "ε2": 3.0}, "interband_ε2": {"0.5 eV": 10, "0.75 eV": 4.7, "1 eV": 2.8, "1.25 eV": 1.7, "1.5 eV": 1.4, "2 eV": 3.1, "3 eV": 3.3, "5 eV": 6.7}, "colour_CIELAB": {"L*": 56, "a*": 2, "b*": -3, "C*": 3}, "sunlight_absorbed_by_an_opaque_piece_percent": 77, "daylight_through_a_10_nm_film_percent": 67, "width_of_hyperbolic_range_eV": 0.08, "absorption_of_a_small_sphere_in_water_um2_per_um3": {"400 to 700 nm": 6.5, "700 to 1350 nm": 2.8}, "mean_interband_ε2_from_800_to_2500_nm": 3.4}, "structure": {"cell": {"a": 6.413, "b": 6.442, "c": 6.115}, "sites": [["Bi", "2a", 0, 0, 0], ["Mn", "2d", 0, 0, 0.5], ["Cr", "4l", 0, 0.5, 0.2642], ["O", "4g", 0.32, 0, 0], ["O", "4h", 0.3021, 0, 0.5], ["O", "8n", 0, 0.1985, 0.2732]], "relaxed_in": "r²SCAN+U (U = 1.7 eV on Mn and 1 eV on Cr)", "starting_structure": "a calculated one from the Alexandria database"}, "ground_state": {"method": "r²SCAN+U", "program": "dft", "energy_above_hull_meV_per_atom": 100, "magnetic_order": "ferrimagnetic"}, "notes_on_the_results": {"notes": ["In this method it is a semimetal, whose few free carriers depend on how the Fermi level is smeared. Their plasma energy comes out about 1.0 eV (0.5 along a, 1.4 along b and 0.9 along c), which is too rough to count as a value, and the plasmon gets none either.", "Up to 8 eV, the mean ε₂ of the transitions between bands has local peaks of 7.3 at 4.0 eV and 7.9 at 5.4 eV. It is already over 1 at 0.3 eV, the lowest energy that is looked at, so no onset is given.", "At 633 nm, depending on the polarisation, it reflects 26% along a, 22% along b and 26% along c, a contrast of 5 points by the unrounded values.", "Between 0.5 and 5 eV, a small sphere of it in water absorbs with its most prominent peak at 0.58 eV, where its cross-section for each volume is 11 μm² per μm³ and ε is −3.1 + 2.5i for the polarisation that absorbs most. By 5 eV that cross-section has risen further, to 31. The sphere's plasmon needs ε₁ near −3.5 and a small ε₂.", "From 0.3 eV, the lowest energy that is looked at, to 0.38 eV the crystal is hyperbolic: ε₁ is negative for one polarisation and positive for another, and in both larger in size than ε₂. The loss matters least at 0.30 eV, where ε is 16 + 12i along a, −32 + 21i along b and 15 + 10i along c. Its upper end is set by the positive ε₁, and just beyond it ε is 15 + 15i along c.", "The remaining notes are on the crystal's structure and ground state.", "The crystal comes out as a metal with its U, which suits insulators: a U favours moments, and an order of charges or orbitals that would open a gap can be missed."]}, "run_times": {"this_property": ["r²SCAN+U single point with independent-particle optics (12 atoms, 768 k-points, 384-point k-mesh for the optics, 113 bands, k·p interpolation between the k-points, spin-polarised): 91 s on 16 vCPUs (Intel Xeon)."]}}